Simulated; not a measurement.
{"series": "Scattering at the faces of Ir (fcc), with about 4 O atoms on each nm², laid at random and annealed", "what_changes": "the face", "about": "These values are gathered from the members' own records, and the series may have further members that aren't given here. A pair of members is compared in the methods that have both. The methods disagree on it if two put it in opposite orders, each by more than any stated margin, and it's otherwise too close to tell if one is within that margin. Signs are counted likewise. A percentage is null where the mean size is within the margin. Agreement between methods doesn't show that they're right.", "quantities": [{"quantity": "drift_lost", "methods_and_checks": ["Plane-wave PAW DFT in the DFT code gave the probabilities with which the face reflects each Bloch state at the Fermi level of a half-infinite crystal into each other one. Boltzmann's equation then gave what that costs a current along the face, with the crystal's own band velocities and one mean free path for all states. Nothing is fitted. Structures were relaxed in r²SCAN (with rVV10 under a sheet), in cells about 1 nm wide, but for steps and ordered layers. A learned potential first relaxed any defects and roughness, and annealed or melted any cover that was laid at random, which may have ordered. All methods share those structures. Faces and their endings were chosen by their geometry, and not by their energies. drift_lost is 0 for a face that keeps every electron's velocity along it, and 1 for a diffuse one, and it passes 1 where electrons are turned back. One minus it is the specularity that gives a thick film the same resistivity under Fuchs' boundary condition on this crystal's own Fermi surface. That isn't the one that the free-electron formula would fit, nor the share that keeps its wavevector. The added resistivity times the thickness is for one such face on a film that is much thicker than the mean free path, and doesn't depend on that path. Both are means over the current's directions in the face, unless one is named. A point defect's cross-section is the rise in drift_lost over the flat bare face's, times the area for each defect. The atoms are frozen. Left out are roughness on scales beyond the cell, any conduction by surface states or by a covering layer itself, collisions while an electron lingers at the face, and a thin film's own quantised bands. This method missed its lab check. The main method differed from 14 measured rises in resistivity of thin single-crystal films, of 6 elemental metals, by a factor of 1.8 on average (all too low), with a guessed roughness or cover and the other face diffuse. In the one magnet it was over fourfold too low. It differed from 12 measured effects of covering or roughening a face by a factor of 2.0 on average, and on differences between one metal's covers did hardly better than predicting none. Nearly all of those measurements are from one laboratory. No compound has a firm check. Earlier calculations of scattering at faces missed too. For adsorbates in eight small cells, a cutoff of 570 eV, a thicker slab and a denser self-consistent mesh each moved drift_lost by at most 1.5%, four times the summed k-points by at most 3% (but one bare face's by 7%), and a deeper and finer relaxation by at most 6%. Cells 1.5 times as wide moved it by at most 3% for four rough faces and by +13% for an oxidised one, and raised four lone adsorbates' cross-sections by 0 to 23%. A smearing of 0.2 eV can itself change a face's reflections. Quantum wave packets, in tight-binding models fitted to DFT, were run on wide unrelaxed films 4 to 10 nm thick, with a lifetime of 15 fs. Their rise over the bulk's resistivity was the following multiple of this model's for the same finite film: 1.07 to 1.4 for rough Cu(111) and Cu(100), 1.4 to 1.6 for rough Rh(111), 1.6 to 2.4 for rough Mo(100), 0.8 to 0.9 for flat Cu(111), 1.2 to 1.3 for flat Rh(111), and 1.6 to 1.9 for flat Mo(100). On flat Cu(100) they gave a rise of 2 to 4%, where this model gives under 0.5%."], "members": [{"member": "Ir(111)", "r²SCAN": 0.917, "PBEsol": 0.917, "LAK": 0.927, "PBEsol+SOC": 0.898}, {"member": "Ir(100)", "r²SCAN": 0.691, "PBEsol": 0.684, "LAK": 0.686, "PBEsol+SOC": 0.699}], "agreement": {"margin": 0.02, "all methods": {"on_each_member's_sign": {"agree": 2, "disagree": 0}, "on_each_pair's_order": {"agree": 1, "disagree": 0}}, "PBEsol against r²SCAN": {"on_each_member's_sign": {"agree": 2, "disagree": 0}, "on_each_pair's_order": {"agree": 1, "disagree": 0}, "mean_difference": -0.0035, "mean_absolute_difference_as_percent_of_the_mean_size": 0.4, "mean_absolute_difference_in_changes_between_members_as_percent_of_their_mean_size": 3.1}, "LAK against r²SCAN": {"on_each_member's_sign": {"agree": 2, "disagree": 0}, "on_each_pair's_order": {"agree": 1, "disagree": 0}, "mean_difference": 0.0025, "mean_absolute_difference_as_percent_of_the_mean_size": 0.9, "mean_absolute_difference_in_changes_between_members_as_percent_of_their_mean_size": 6.6}, "PBEsol+SOC against r²SCAN": {"on_each_member's_sign": {"agree": 2, "disagree": 0}, "on_each_pair's_order": {"agree": 1, "disagree": 0}, "mean_difference": -0.0055, "mean_absolute_difference_as_percent_of_the_mean_size": 1.7, "mean_absolute_difference_in_changes_between_members_as_percent_of_their_mean_size": 11.9}}}, {"quantity": "one face's added resistivity times the film's thickness, in µΩ cm nm", "methods_and_checks": ["Plane-wave PAW DFT in the DFT code gave the probabilities with which the face reflects each Bloch state at the Fermi level of a half-infinite crystal into each other one. Boltzmann's equation then gave what that costs a current along the face, with the crystal's own band velocities and one mean free path for all states. Nothing is fitted. Structures were relaxed in r²SCAN (with rVV10 under a sheet), in cells about 1 nm wide, but for steps and ordered layers. A learned potential first relaxed any defects and roughness, and annealed or melted any cover that was laid at random, which may have ordered. All methods share those structures. Faces and their endings were chosen by their geometry, and not by their energies. drift_lost is 0 for a face that keeps every electron's velocity along it, and 1 for a diffuse one, and it passes 1 where electrons are turned back. One minus it is the specularity that gives a thick film the same resistivity under Fuchs' boundary condition on this crystal's own Fermi surface. That isn't the one that the free-electron formula would fit, nor the share that keeps its wavevector. The added resistivity times the thickness is for one such face on a film that is much thicker than the mean free path, and doesn't depend on that path. Both are means over the current's directions in the face, unless one is named. A point defect's cross-section is the rise in drift_lost over the flat bare face's, times the area for each defect. The atoms are frozen. Left out are roughness on scales beyond the cell, any conduction by surface states or by a covering layer itself, collisions while an electron lingers at the face, and a thin film's own quantised bands. This method missed its lab check. The main method differed from 14 measured rises in resistivity of thin single-crystal films, of 6 elemental metals, by a factor of 1.8 on average (all too low), with a guessed roughness or cover and the other face diffuse. In the one magnet it was over fourfold too low. It differed from 12 measured effects of covering or roughening a face by a factor of 2.0 on average, and on differences between one metal's covers did hardly better than predicting none. Nearly all of those measurements are from one laboratory. No compound has a firm check. Earlier calculations of scattering at faces missed too. For adsorbates in eight small cells, a cutoff of 570 eV, a thicker slab and a denser self-consistent mesh each moved drift_lost by at most 1.5%, four times the summed k-points by at most 3% (but one bare face's by 7%), and a deeper and finer relaxation by at most 6%. Cells 1.5 times as wide moved it by at most 3% for four rough faces and by +13% for an oxidised one, and raised four lone adsorbates' cross-sections by 0 to 23%. A smearing of 0.2 eV can itself change a face's reflections. Quantum wave packets, in tight-binding models fitted to DFT, were run on wide unrelaxed films 4 to 10 nm thick, with a lifetime of 15 fs. Their rise over the bulk's resistivity was the following multiple of this model's for the same finite film: 1.07 to 1.4 for rough Cu(111) and Cu(100), 1.4 to 1.6 for rough Rh(111), 1.6 to 2.4 for rough Mo(100), 0.8 to 0.9 for flat Cu(111), 1.2 to 1.3 for flat Rh(111), and 1.6 to 1.9 for flat Mo(100). On flat Cu(100) they gave a rise of 2 to 4%, where this model gives under 0.5%."], "members": [{"member": "Ir(111)", "r²SCAN": 5.38, "PBEsol": 5.39, "LAK": 5.49, "PBEsol+SOC": 5.6}, {"member": "Ir(100)", "r²SCAN": 5.12, "PBEsol": 5.02, "LAK": 5.15, "PBEsol+SOC": 5.37}], "agreement": {"margin": 0.3, "all methods": {"on_each_member's_sign": {"agree": 2, "disagree": 0}, "on_each_pair's_order": {"agree": 0, "disagree": 0, "too_close_to_tell": 1}}, "PBEsol against r²SCAN": {"on_each_member's_sign": {"agree": 2, "disagree": 0}, "on_each_pair's_order": {"agree": 0, "disagree": 0, "too_close_to_tell": 1}, "mean_difference": -0.045, "mean_absolute_difference_as_percent_of_the_mean_size": 1.0, "mean_absolute_difference_in_changes_between_members_as_percent_of_their_mean_size": null}, "LAK against r²SCAN": {"on_each_member's_sign": {"agree": 2, "disagree": 0}, "on_each_pair's_order": {"agree": 0, "disagree": 0, "too_close_to_tell": 1}, "mean_difference": 0.07, "mean_absolute_difference_as_percent_of_the_mean_size": 1.3, "mean_absolute_difference_in_changes_between_members_as_percent_of_their_mean_size": null}, "PBEsol+SOC against r²SCAN": {"on_each_member's_sign": {"agree": 2, "disagree": 0}, "on_each_pair's_order": {"agree": 0, "disagree": 0, "too_close_to_tell": 1}, "mean_difference": 0.235, "mean_absolute_difference_as_percent_of_the_mean_size": 4.5, "mean_absolute_difference_in_changes_between_members_as_percent_of_their_mean_size": null}}}]}